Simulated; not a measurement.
{"formula": "PtS2", "space_group": "P6_3mc", "property": "relaxed structure and formation energy", "method": {"name": "r²SCAN+rVV10", "program": "dft", "known_error": "On layered crystals in our tests, it missed measured formation enthalpies by 0.08 eV per atom and volumes by 1.9% on average. Its competing phases and elements may have used one too. Put on one zero, their energies agreed within 0.13 meV per atom in nine of ten, but about one magnetic run in fifty ended in another state."}, "notes": ["A learned potential took the relaxation's first steps, and DFT finished it. No distortion of lower symmetry was looked for, except any that an order of spins or orbitals brings, so the crystal may be unstable against one.", "The values with spin–orbit coupling rest on a further run, with no atom moved. All the others leave it out.", "The hull is built from a list of measured and predicted phases of these elements, in the same method. Most of those were relaxed by a learned potential and then loosely by DFT, which in a few left the potential's cell as it was.", "In our tests the cohesive energies of 22 transition metals missed by 0.4 eV per atom on average, and a compound carries its elements' errors in proportion.", "A label such as S1 counts that element's sites, in the structure's order.", "The formation energy is relative to fcc Pt and orthorhombic S₈."], "caution": "Some of these results are doubtful; see the notes after them.", "values": {"formation_energy_eV_per_atom": -0.44, "energy_above_hull_meV_per_atom": 0, "cohesive_energy_eV_per_atom": 4.53, "band_gap_eV": 1.09, "gap_is_direct": false, "least_direct_gap_eV": 1.26, "density_g_per_cm3": 7.43, "volume_Å3_per_atom": 19.31, "magnetic_order": "none", "formation_energy_with_spin_orbit_eV_per_atom": -0.444, "band_gap_with_spin_orbit_eV": 1.13, "least_direct_gap_with_spin_orbit_eV": 1.29, "dimensions_of_bonding": 2, "is_polar": true, "nearest_neighbours_Å": {"Pt–S": 2.39}, "neighbours": {"Pt": "6 S at 2.39 Å [PtS₆ octahedron, angles 84 to 96°]", "S1": "3 Pt at 2.39 Å", "S2": "3 Pt at 2.39 Å"}, "shortest_distances_of_other_pairs_Å": {"Pt–Pt": 3.54}, "lowest_mixture_of_other_formulas": [{"formula": "PtS", "space_group": "P4_2/mmc", "share_of_atoms": 0.667, "formation_energy_eV_per_atom": -0.518, "structure_is_from": "the Materials Project"}, {"formula": "S", "share_of_atoms": 0.333}], "energy_above_that_mixture_meV_per_atom": -95}, "measured": ["Measured on PtS2 (P-3m1): band gap 0.7 eV (powder, quoted from Hulliger).", "Measured on PtS2 (P-3m1): band gap 0.95 eV.", "Measured on PtS2 (P-3m1): cohesive energy 4.25 eV per atom (heats of formation).", "Measured on PtS2 (P-3m1): density 7.66 g/cm³ (298 K).", "Measured on PtS2 (hexagonal, P-3m1): density 7.66 g/cm³ (powder).", "Measured on PtS2 (P-3m1): formation enthalpy -26.64 kcal/mol (298 K).", "Measured on PtS2 (P-3m1): formation enthalpy -26 kcal/mol, or -0.376 eV/atom (298 K).", "Measured on PtS2 (P-3m1): formation enthalpy -108.8 kJ/mol.", "Measured on PtS2 (P-3m1): volume 18.26 Å³/atom (diffraction)."], "structure": {"cell": {"a": 3.538, "c": 10.69}, "sites": [["Pt", "2b", "1/3", "2/3", 0], ["S", "2a", 0, 0, 0.1159], ["S", "2b", "1/3", "2/3", 0.3845]], "relaxed_in": "r²SCAN+rVV10", "before_relaxation": {"source": "a calculated one from the Open Quantum Materials Database", "space_group": "P6_3mc", "cell": {"a": 3.579, "c": 11.092}, "sites": [["Pt", "2b", "1/3", "2/3", 0], ["S", "2a", 0, 0, 0.1106], ["S", "2b", "1/3", "2/3", 0.3895]]}}, "notes_on_the_results": {"notes": ["Through its 6 S, Pt shares edges with 6 Pt.", "The strongest bonds, judged by their lengths, form layers, and the shortest contact between those is S–S at 3.52 Å.", "Another structure of this formula, a measured one (COD 1541044) in space group P-3m1, lies 3 meV per atom below the crystal, which counts as a tie, and its volume is about 3% smaller.", "No moments survive from a start with parallel spins.", "The band gap is indirect, from a point near k = (0.09, 0, 0) to a point near k = (0.26, 0, 0). The least direct gap lies at a point near k = (0.24, 0, 0). Here k is in the reciprocal axes of the conventional cell.", "At its size, the gap in r²SCAN+rVV10 is typically 20 to 40% too narrow, by our tests, and can be under half the real one."]}, "run_times": {"relaxation_and_ground_state": ["The learned potential PET-MAD, first guess at the structure, which DFT may not use (6 atoms): 10 s on 4 vCPUs (Intel Xeon).", "r²SCAN+rVV10 single point, 2 runs (6 atoms): 7 s (72 k-points) and 12 s (147 k-points, spin-polarised) on 4 vCPUs (AMD EPYC).", "r²SCAN+rVV10 relaxation, 2 runs (6 atoms): 12 s (147 k-points, 6 steps) and 19 s (484 k-points, 5 steps) on 4 vCPUs (AMD EPYC).", "r²SCAN+rVV10 single point with band energies, 3 runs (6 atoms, 147 k-points): from 7 s (bands at 10 k-points) to 13 s (bands at 59 k-points) on 4 vCPUs (AMD EPYC), summing to 28 s.", "r²SCAN+rVV10+SOC single point with band energies (6 atoms, 72 k-points, bands at 12 k-points): 15 s on 4 vCPUs (AMD EPYC).", "Together these used 6.9 vCPU-minutes."]}}